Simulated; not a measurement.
{"formula": "CsAmTe4", "space_group": "P4/nbm", "property": "orbital make-up of the electronic states", "method": {"name": "r²SCAN+rVV10, with Löwdin's projections of the states", "program": "our DFT code", "known_error": "In our tests on 61 crystals, our DFT code and VASP agreed within 0.05 eV on a centre and 1 point on a share nine times in ten, but another choice of orbitals often changes a share by 10 to 60% of itself, and typically moves a centre by 0.1 eV, or by 0.3 for an early metal's d and 0.7 for a metal's p."}, "notes": ["Our DFT code projects the states on free atoms' orbitals, made orthogonal by Löwdin's method, and our own script averages over energy, so counts and shares are approximate.", "A shell's centre is the mean energy of the middle 80% of its filled states, over all its element's atoms, and its marks are the means around their 10% and 90% points. Its count includes its share of the bonds, so a formally empty shell has one too.", "Energies are from the Fermi level, and states are counted down to −12 eV, or −17 for Cs 5p, Am 6d, Te 5s and Te 5p. A shell may have gaps between its marks, so its centre is a mean and needn't be a level. Weight in a distant band can pull a mark far out, and the centre too.", "In reality the 5f states of Am are much changed by spin–orbit coupling and by correlation, which are left out, so their figures are only a rough guide.", "Densities of states are of both spins, and are converged to about 5%, except beside narrow peaks and in dips. Those at the Fermi level are averaged over about 0.1 eV, so beside a steep edge they take in its tail.", "The empty d shell of Cs isn't projected on, though those of Ca, Sr and Ba are. So the other atoms' figures take in part of that weight, and can read up to about a fifth higher than they would beside one of those three.", "The rest of the states lies in shells that aren't named, such as most elements' outer s, or in no orbital, as between the atoms. Most metals' empty p shells aren't projected on, so their neighbours' counts and shares take in part of that weight.", "The d shell of Am is wide enough to take in part of the neighbours' states, so its weight in the filled states and at the Fermi level can be too high.", "These states are calculated without spin–orbit coupling, which would split Cs 5p and Te 5p.", "The remaining notes are on the crystal's structure and ground state.", "Nearly all the compounds of Am from which the hull is built are copies of like elements' compounds, so a missing competing phase is likelier than usual.", "A partly filled 5f shell has several states in r²SCAN, and a calculation can end in one that is up to 0.1 eV per atom above the lowest, with another gap and another ranking of the magnetic orders. In our tests, r²SCAN's volumes for metals with moments on americium ran from 4 to 15% too large. In our tests against measurement, r²SCAN bound trivalent americium too weakly, by about 0.8 eV for each Am atom, and tetravalent by 0.4. So it can make americium divalent where it really isn't.", "The ground state's moments on americium are the spins alone, without the orbital moments that spin–orbit coupling brings. In trivalent americium, the usual kind, the orbital moment cancels the spin, so americium may really have no moment.", "DFT can miss strong correlation in the 5f bands of americium, so the real states at the Fermi level may be quite different.", "r²SCAN+rVV10 can give a metal moments that are too large, or that the real one lacks, and can choose the wrong order."], "caution": "The crystal's structure or ground state is in some doubt; see the notes after the results.", "structure": {"origin_choice": 2, "cell": {"a": 6.842, "c": 9.683}, "sites": [["Cs", "2a", 0.25, 0.25, 0], ["Am", "2b", 0.25, 0.25, 0.5], ["Te", "8m", 0.1058, 0.8942, 0.2986]], "relaxed_in": "r²SCAN+rVV10", "starting_structure": "a guess, made by putting other elements into another crystal's structure, with its cell estimated from like compounds, by learned potentials and a fit to DFT's volumes"}, "values": {"filled_shells": {"Cs 5p": {"electrons_per_atom": 6.0, "centre_eV": -8.76, "lower_mark_eV": -9.0, "upper_mark_eV": -8.6}, "Am 6d": {"electrons_per_atom": 2.0, "centre_eV": null, "lower_mark_eV": null, "upper_mark_eV": -0.8}, "Am 5f": {"electrons_per_atom": 6.6, "centre_eV": -0.54, "lower_mark_eV": -1.2, "upper_mark_eV": -0.2}, "Te 5s": {"electrons_per_atom": 1.8, "centre_eV": -10.78, "lower_mark_eV": -12.2, "upper_mark_eV": -8.1}, "Te 5p": {"electrons_per_atom": 4.3, "centre_eV": -2.29, "lower_mark_eV": -4.6, "upper_mark_eV": -0.7}}, "states_at_the_fermi_level_per_eV_per_atom": 0.48, "mean_states_per_eV_per_atom_in_ranges_from_the_fermi_level": {"−1.5 to 0 eV": 1.37, "−0.3 to 0 eV": 1.16, "0 to 0.3 eV": 0.31, "0 to 1.5 eV": 0.18}, "shares_at_the_fermi_level_percent": {"Am 5f": 60, "Te 5p": 33, "Am 6d": 6, "Te 5s": 1, "the rest": 1}, "states_at_the_fermi_level_per_eV_per_atom_of_its_element": {"Am 6d": 0.16, "Am 5f": 1.71, "Te 5s": 0.004, "Te 5p": 0.24}}, "ground_state": {"method": "r²SCAN+rVV10", "program": "our DFT code", "energy_above_hull_meV_per_atom": 9, "magnetic_order": "antiferromagnetic", "kind_of_order_is_decided_in_this_method": false}, "notes_on_the_results": {"notes": ["Part of Am 6d lies far down, among the s bands, which pull its lower mark down to −11.2 eV, and can pull its centre too, which comes out at −3.84 eV, so neither is given as a value.", "Within 1.5 eV of the Fermi level the density of states, per eV and atom and averaged over about 0.1 eV, is highest (1.99) at −0.60 eV. It stays above half of that from −1.23 to −0.12 eV. Unaveraged, it is under 0.002, as in a gap or a very light band, from about +1.02 to +1.22 eV.", "The remaining notes are on the crystal's structure and ground state.", "The magnetic order is undecided, since the lowest states are too close to rank with confidence.", "In its magnetic order, a distortion strains the crystal by up to 0.2%, which is averaged out in the structure that is given.", "Spin–orbit coupling takes the ground state's density of states at the Fermi level from 0.48 to 0.88 per eV per atom. So large a change may come from a sharp peak, and is then unreliable."]}, "run_times": {"this_property": ["Our DFT code, r²SCAN+rVV10 single point with density of states (24 atoms, 4×4×4 k-mesh, 7×7×7 k-mesh for the density of states, spin-polarised): 3.8 min on 16 vCPUs (Intel Xeon)."]}}